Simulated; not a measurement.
{"formula": "Mn2Pt9In", "space_group": "P4/mmm", "property": "relaxed structure and formation energy", "method": {"name": "r²SCAN", "program": "our DFT code", "known_error": "On magnetic metals in our tests, it missed measured formation enthalpies by 0.08 eV per atom and volumes by 2% on average. Its competing phases and elements may have used any of our builds. Put on one zero, their energies agreed within 0.13 meV per atom in nine of ten, but about one magnetic run in fifty ended in another state."}, "notes": ["A learned potential took the relaxation's first steps, and DFT finished it. No distortion of lower symmetry was looked for, except any that an order of spins or orbitals brings, so the crystal may be unstable against one.", "The values with spin–orbit coupling rest on a further run, with no atom moved and the spins started along c. All the others leave it out. In our tests on six compounds, our DFT code and VASP differed by 0.01 eV per atom on average in the coupling's effect on the formation energy.", "The hull is built from a list of measured and predicted phases of these elements, in the same method. Most of those were relaxed by a learned potential and then loosely by DFT, which in a few left the potential's cell as it was.", "In our tests the cohesive energies of 22 transition metals missed by 0.4 eV per atom on average, and a compound carries its elements' errors in proportion.", "The states at the Fermi level are averaged over about 0.1 eV.", "A label such as Pt1 counts that element's sites, in the structure's order.", "The formation energy is relative to antiferromagnetic δ-Mn (lower in r²SCAN than its usual form), fcc Pt and tetragonal In.", "Our list of phases has no other structure of this formula, so none was compared.", "r²SCAN can give a metal moments that are too large, or that the real one lacks, and can choose the wrong order."], "values": {"formation_energy_eV_per_atom": -0.484, "energy_above_hull_meV_per_atom": 4, "cohesive_energy_eV_per_atom": 5.48, "band_gap_eV": 0.0, "states_at_fermi_level_per_eV_per_atom": 0.78, "unenhanced_sommerfeld_coefficient_mJ_per_K2_per_mol_of_atoms": 1.84, "density_g_per_cm3": 17.84, "volume_Å3_per_atom": 15.36, "magnetic_order": "ferromagnetic", "kind_of_order_is_decided_in_this_method": true, "net_moment_μB_per_formula_unit": 9.17, "formation_energy_with_spin_orbit_eV_per_atom": -0.456, "band_gap_with_spin_orbit_eV": 0.0, "states_at_fermi_level_with_spin_orbit_per_eV_per_atom": 0.77, "dimensions_of_bonding": 3, "is_polar": false, "nearest_neighbours_Å": {"Mn–Pt": 2.75, "Pt–Pt": 2.75, "Pt–In": 2.79}, "neighbours": {"Mn": "12 Pt (4 at 2.75, 4 at 2.77 and 4 at 2.79 Å) [cuboctahedron]", "Pt1": "4 In at 2.79 Å and 8 Pt at 2.85 Å [cuboctahedron]", "Pt2": "8 Pt (4 at 2.76 and 4 at 2.79 Å) and 4 Mn at 2.77 Å [cuboctahedron]", "Pt3": "8 Pt (4 at 2.75 and 4 at 2.76 Å) and 4 Mn at 2.79 Å [cuboctahedron]", "Pt4": "2 Mn at 2.75 Å, 8 Pt (2 at 2.75, 4 at 2.79 and 2 at 2.85 Å) and 2 In at 2.85 Å [cuboctahedron]", "In": "12 Pt (4 at 2.79 and 8 at 2.85 Å) [cuboctahedron]"}, "shortest_distances_of_other_pairs_Å": {"Mn–Mn": 3.89, "In–In": 3.95, "Mn–In": 3.98}, "lowest_mixture_of_other_formulas": [{"formula": "MnPt3", "space_group": "Pm-3m", "share_of_atoms": 0.667, "formation_energy_eV_per_atom": -0.515, "structure_is_from": "the Materials Project"}, {"formula": "Pt3In", "space_group": "Pm-3m", "share_of_atoms": 0.333, "formation_energy_eV_per_atom": -0.433, "structure_is_from": "the Materials Project"}], "energy_above_that_mixture_meV_per_atom": 4}, "structure": {"cell": {"a": 3.946, "c": 11.839}, "sites": [["Mn", "2g", 0, 0, 0.3359], ["Pt", "1c", 0.5, 0.5, 0], ["Pt", "2e", 0, 0.5, 0.5], ["Pt", "2h", 0.5, 0.5, 0.3365], ["Pt", "4i", 0, 0.5, 0.1741], ["In", "1a", 0, 0, 0]], "relaxed_in": "r²SCAN", "before_relaxation": {"source": "a calculated one from the Alexandria database", "space_group": "P4/mmm", "cell": {"a": 3.971, "c": 11.897}, "sites": [["Mn", "2g", 0, 0, 0.3364], ["Pt", "1c", 0.5, 0.5, 0], ["Pt", "2e", 0, 0.5, 0.5], ["Pt", "2h", 0.5, 0.5, 0.3371], ["Pt", "4i", 0, 0.5, 0.1757], ["In", "1a", 0, 0, 0]]}}, "notes_on_the_results": {"notes": ["The relaxed crystal is itself among the listed phases, one from Alexandria."]}, "run_times": {"relaxation_and_ground_state": ["The learned potential PET-OMat, first guess at the structure, which DFT may not use (12 atoms): 9 s on 4 vCPUs (AMD EPYC).", "Our DFT code, r²SCAN single point, 6 runs (12 atoms, spin-polarised): from 19 s (50 k-points) to 30 s (256 k-points, light settings) on 4 vCPUs (AMD EPYC), summing to 2.4 min.", "Our DFT code, r²SCAN single point, 14 runs (spin-polarised): from 11 s (24 atoms, 100 k-points, light settings) to 56 s (48 atoms, 64 k-points, light settings) on 16 vCPUs (AMD EPYC), summing to 5.7 min.", "Our DFT code, r²SCAN relaxation, 2 runs (12 atoms, spin-polarised): 13 s (196 k-points, 5 steps) and 14 s (486 k-points, 4 steps) on 16 vCPUs (AMD EPYC).", "Our DFT code, r²SCAN single point with band energies (12 atoms, 648 k-points, bands at 126 k-points, spin-polarised): 37 s on 16 vCPUs (AMD EPYC).", "Our DFT code, r²SCAN single point with density of states (12 atoms, 128 k-points, 1,024-point k-mesh for the density of states, spin-polarised): 18 s on 16 vCPUs (AMD EPYC).", "Our DFT code, r²SCAN+SOC single point with density of states (12 atoms, 128 k-points, 1,024-point k-mesh for the density of states): 43 s on 16 vCPUs (AMD EPYC).", "Together these used 2.3 vCPU-hours."]}}